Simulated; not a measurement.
{"formula": "Eu2Pt2O7", "space_group": "Fd-3m", "property": "electric field gradients and quadrupole couplings", "method": {"name": "r²SCAN", "program": "dft", "known_error": "In our tests on 74 crystals, none a known magnet or with a U, 83 quadrupole couplings lay typically 10% from the measured ones, but small ones can be far off, and in four salts with nearly degenerate d orbitals Fe's Mössbauer splittings were mostly 1.6 to 3 times too large."}, "notes": ["The gradients are for atoms at rest. Vzz is the tensor's principal value of largest size. A coupling is the size of eQVzz/h, for the isotope's tabulated quadrupole moment Q (Stone, IAEA, INDC(NDS)-0833, 2021). A site's number counts its element's sites in the structure's order.", "Spin–orbit coupling is left out, which can move the gradients at and beside Eu and Pt. In our tests it moved some heavy elements' by next to nothing, and Bi's in Bi₂Se₃ by over half.", "The gradients are those of the magnetic state, whose order, uneven filling of the orbitals or slight distortion can give a site a gradient or an asymmetry that the structure's symmetry forbids. Where it makes a site's atoms differ, the largest is given. An NQR line leaves out the hyperfine field of that order, which would split it.", "The remaining notes are on the crystal's structure and ground state.", "r²SCAN can make the volume of a compound of divalent Eu 5% too small. It also binds trivalent Eu too weakly, by about 0.6 eV for each Eu atom beyond its usual error, in our test against measurement.", "r²SCAN can choose the wrong magnetic order in a metal."], "caution": "Some of these results are doubtful; see the notes after them.", "values": {"sites": {"Eu": {"Vzz_1e21_V_per_m2": null}, "Pt": {"Vzz_1e21_V_per_m2": null}, "O1": {"Vzz_1e21_V_per_m2": 0.0}, "O2": {"Vzz_1e21_V_per_m2": -12.3, "asymmetry": 0.94, "Vzz_axis": "along ⟨110⟩", "isotope": "17O", "quadrupole_coupling_size_MHz": 7.62, "highest_NQR_line_MHz": 2.03}}}, "structure": {"origin_choice": 2, "cell": {"a": 10.303}, "sites": [["Eu", "16c", 0, 0, 0], ["Pt", "16d", 0.5, 0.5, 0.5], ["O", "8a", 0.125, 0.125, 0.125], ["O", "48f", 0.4138, 0.125, 0.125]], "relaxed_in": "r²SCAN", "starting_structure": "a calculated one from the Materials Project"}, "ground_state": {"method": "r²SCAN", "program": "dft", "energy_above_hull_meV_per_atom": 0, "magnetic_order": "ferromagnetic"}, "notes_on_the_results": {"notes": ["In 10²¹ V/m², Vzz comes out as −13.3 (asymmetry 0.00) at Eu. That isn't given as a value, since the f shell isn't half full, and this calculation can't be relied on for which of its orbitals are filled.", "In 10²¹ V/m², Vzz comes out as +8.85 (asymmetry 0.00) at Pt. That isn't given as a value, since it's what is left of large parts that cancel, on which our codes have disagreed.", "By Löwdin's projections, O2's p orbital along the axis of Vzz holds 1.82 electrons, and the two across it 1.55 each on average. These counts move charge from anions to cations, so they compare only between sites with like neighbours, and to about 0.03 electron. In our tests such counts followed large changes of a gradient, but not always those of about 10%.", "Where the asymmetry is near 1, Vzz's sign and axis say little.", "The remaining notes are on the crystal's structure and ground state.", "Its Eu has a moment of about 6 μB, which marks it as trivalent, or nearly so. The real trivalent ion has no moment in its ground state, since its orbital moment, which is left out here, cancels its spin. r²SCAN also puts its one empty majority-spin 4f level at or just above the Fermi level, which closes any real gap or makes it far too narrow.", "r²SCAN puts europium's filled 4f states too high, which often closes a gap, and then makes its magnetic order unreliable. In that functional the crystal's electrons nearly fill whole bands, so the real one may well be a semiconductor."]}, "run_times": {"this_property": ["r²SCAN single point with electric field gradients, 2 runs (22 atoms, spin-polarised): 25 s (7×7×7 k-mesh) and 43 s (9×9×9 k-mesh) on 16 vCPUs (AMD EPYC).", "r²SCAN single point (22 atoms, 432 k-points, spin-polarised): 34 s on 16 vCPUs (AMD EPYC).", "Together these used 27 vCPU-minutes."]}}